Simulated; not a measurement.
{"formula": "MgCd3Te4", "space_group": "I-42m", "property": "surface energy and band edges", "of": {"face": "(1 1 0)", "terminations": ["Cd2Te2, with MgCdTe2 at 2.30 Å beneath it as cut", "MgCdTe2, with Cd2Te2 at 2.30 Å beneath it as cut"]}, "method": {"name": "r²SCAN+rVV10 on a slab, with HSE06 for the band edges that are marked so", "program": "dft", "known_error": "In our tests on ten faces, ionisation energies were on average 0.4 eV off in HSE06 and 0.8 in r²SCAN, and up to 1.1 and 1.7 too low (MgO), and seven faces' affinities 0.3 and 0.4 eV off on average, and up to 0.9 and 1.2; the surface energy is untested."}, "notes": ["The cut breaks 5.0 Cd–Te (2.82 Å) and 1.7 Mg–Te (2.78 Å) bonds per nm², for the two new faces together.", "The slab's two sides differ, so its energy and stress are their means, and any pair of numbers is in the order of the terminations.", "The slab is bare and stoichiometric. A learned potential (PET-OMat) chose its cut and starting positions, from which r²SCAN+rVV10 relaxed it, with its middle held. A reconstruction may have been missed.", "The remaining notes are on the crystal's structure and ground state.", "The gap in r²SCAN+rVV10 is typically 20 to 30% too narrow, by our tests.", "With spin–orbit coupling a gap in r²SCAN+rVV10 is usually too narrow, so it needn't be nearer the real one than the gap without."], "values": {"mean_surface_energy_J_per_m2": 0.4, "ionisation_energy_eV": [5.75, 5.66], "electron_affinity_eV": [4.11, 4.02], "ionisation_energy_hse06_eV": [5.97, 5.89], "electron_affinity_hse06_eV": [3.96, 3.88], "mean_tensile_surface_stress_averaged_over_directions_N_per_m": 0.2, "outer_atoms_move_out_from_slab_middle_A": [{"Te": 0.21, "Cd": -0.61}, {"Mg": -0.55, "Cd": -0.58, "Te": 0.23}]}, "structure": {"cell": {"a": 6.497, "c": 12.993}, "sites": [["Mg", "2a", 0, 0, 0], ["Cd", "2b", 0, 0, 0.5], ["Cd", "4d", 0, 0.5, 0.25], ["Te", "8i", 0.2472, 0.2472, 0.1237]], "relaxed_in": "r²SCAN+rVV10", "starting_structure": "a calculated one from the Alexandria database", "slab": {"atoms": 40, "thickness_A": 23.0, "surface_cell": {"a": 7.96, "b": 7.96, "gamma": 109.5}}}, "ground_state": {"method": "r²SCAN+rVV10", "program": "dft", "energy_above_hull_meV_per_atom": 2, "magnetic_order": "none"}, "notes_on_the_results": {"notes": ["The values leave out spin–orbit coupling, which takes the crystal's gap from 1.64 to 1.38 eV, and can move both band edges."]}, "run_times": {"this_property": ["The learned potential PET-OMat, first guess at the structure, which DFT may not use (8 atoms): 8 s on 4 vCPUs (Intel Xeon).", "The learned potential PET-OMat, screening and relaxations of candidate slabs, 3 runs (at most 128 atoms): from 25 s (1 face) to 4.4 min (13 faces) on 16 vCPUs, summing to 5.3 min.", "r²SCAN+rVV10 single point, 6 runs (cell with vacuum): from 15 s (24 atoms, 9 k-points) to 81 s (64 atoms, 8 k-points) on 16 vCPUs (AMD EPYC), summing to 3.6 min.", "r²SCAN+rVV10 single point, 7 runs: from 7 s (8 atoms, 54 k-points) to 33 s (16 atoms, 16 k-points, cell with vacuum) on 4 vCPUs (AMD EPYC), summing to 1.9 min.", "r²SCAN+rVV10 relaxation in a fixed cell, 6 runs (cell with vacuum): from 15 s (16 atoms, 9 k-points, 6 steps) to 68 s (64 atoms, 3 k-points, 5 steps) on 16 vCPUs (AMD EPYC), summing to 3.4 min.", "r²SCAN+rVV10 single point with band energies, 3 runs (cell with vacuum): from 33 s (24 atoms, 16 k-points, bands at 16 k-points) to 3.1 min (64 atoms, 8 k-points, bands at 10 k-points) on 16 vCPUs (AMD EPYC), summing to 4.7 min.", "r²SCAN+rVV10 single point with band energies (8 atoms, 32 k-points, bands at 1 k-point): 5 s on 4 vCPUs (AMD EPYC).", "HSE06 single point with band energies (8 atoms, 32 k-points, bands at 1 k-point): 31 s on 16 vCPUs (AMD EPYC).", "HSE06 single point, 2 runs (4 k-points, cell with vacuum): 3.6 min (16 atoms) and 8.2 min (24 atoms) on 16 vCPUs (AMD EPYC).", "HSE06 single point (40 atoms, 2 k-points, cell with vacuum): 12 min on 32 vCPUs (AMD EPYC).", "Together these used 14 vCPU-hours.", "These runs were for 3 cuts of its faces together."]}}